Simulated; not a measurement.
{"material": "ZrO2 with Pb on 9.38% of the cation sites and compensating vacancies on 4.69% of the O sites, stress-free", "series": ["ZrO2 with 3 X on cation sites and 3 anion vacancies, in a cell of 32 formula units, stress-free: the element X changes", "Fluorite oxides with 3 Pb on cation sites and 3 anion vacancies, in a cell of 32 formula units, stress-free: the host changes", "ZrO2 with n Pb on cation sites and n anion vacancies, in a cell of 32 formula units, stress-free: the number n changes"], "method": "Plane-wave PAW DFT in our DFT code, with static nuclei, in a neutral periodic cell of 32 formula units, Zr29Pb3O61. Structures were searched with the learned potential PET-MAD, which also proposed the steps, and relaxed on r²SCAN+rVV10's forces at the k-point (¼, ¼, ¼). Values in r²SCAN, PBEsol and LDA are each relaxed again in that functional, on its own lattice, and HSE06's are single points on the r²SCAN+rVV10 structures. Energies, gaps and charges are taken on four k-points that include Γ, after a search for lower electronic states, which also tries spin in the main method, and in the others if the gap is narrow. A gap is between the last filled and the first empty level there, a defect's included. The smooth cutoff is centred at 570 eV, or 510 eV in HSE06. The cell's edges are free and its angles held, but for the monoclinic phase's own. The polar phase's long axis is a, its polar and spacer layers alternate along b, and its polar axis is c. Space groups are those of the pure oxides. Each phase was tested for a plateau by relaxing its atoms further, towards 0.001 eV/Å, and then its cell if they moved, and any fall of over 0.5 meV per formula unit was kept. The cations are in one fixed quasi-random arrangement. Coordinations are Hoppe's effective ones, with their weighted bond lengths. PET-MAD tried each compensating vacancy or guest anion on each site in turn, separately in each stress-free phase. With several such vacancies that reaches only a few of their arrangements, so a phase's lowest one may lie several to tens of meV per formula unit under the one that is given. The search for the tetragonal phase leans against forms in which Hf and Zr lose their eighth bond, and of two searches for a sevenfold phase, one that keeps it whole is preferred to one that half collapses. Two cells' levels are lined up by the mean electrostatic potential at their O atoms. There is no vibrational, surface or interface energy.", "known_errors": ["The checks against measurements give mean differences, for r²SCAN+rVV10 unless another method is named. Our marks were set beforehand. A value's is in brackets, and changes between compositions or stresses have to be within 50% of their size, with 80% going the right way.", "The polar phase's lattice constants, against measured ones of HfO2 with Ce, Y or Zr and of ZrO2: 0.6% off on 16 values (mark 1%). This met our marks.", "The HSE06 gap, against a film of Hf0.5Zr0.5O2: 6% too high on 1 value (mark 10%). This met our marks.", "The tetragonal phase's energy over the monoclinic's at 0 K, against the heats of that change in hot HfO2 and ZrO2: 28% too high on 2 values (mark 30%); the change is 98% off. This missed our marks.", "Whether the dopants with which one lab found a high remanent polarisation (Y, La, Sr, Ba, Nd, Sm and Er) favour polar over monoclinic HfO2, at 6.25%, more than those with a low one (Al, Ga, In, Mg, Co and Ni): 42 of 42 pairs go the right way. This met our marks. The order within either group wasn't tested.", "Which way HfO2's phases move with more Y, Sr, Ba, Mg or Ce, against experiment: 5 of 6 go the right way. This met our marks. The wrong one is Mg's.", "Other dopants weren't checked, nor the effects of vacancies or strain.", "VASP's r²SCAN+rVV10 differs by 6% on 23 energies (of 36 meV per formula unit on average).", "In undoped crystals, on 33 energies (of 47 meV per formula unit on average), the differences from the RPA are 6% for r²SCAN+rVV10, 33% for r²SCAN, 13% for PBEsol, 35% for LDA and 50% for HSE06.", "A doped cell's stress-free phases are searched twice, the second time harder. So a lower form may remain.", "Another quasi-random arrangement of the dopants changed 84 energies between phases by 24% on average, and 28 meV per formula unit at most."], "doubts": ["Some of these results are doubtful; see the notes after them."], "energy_over_the_polar_phase_meV_per_formula_unit": {"monoclinic (P2₁/c)": {"r²SCAN+rVV10": -0.3, "r²SCAN": -9.3, "PBEsol": -13.8, "LDA": -5.4, "HSE06": -14.9, "methods_agree_on_the_sign": "too close to tell"}, "antipolar orthorhombic (Pbca)": {"r²SCAN+rVV10": -8.7, "r²SCAN": -4.0, "PBEsol": -6.7, "LDA": -9.6, "HSE06": -0.5, "methods_agree_on_the_sign": "too close to tell"}, "tetragonal (P4₂/nmc)": {"r²SCAN+rVV10": -25.7, "r²SCAN": -21.7, "PBEsol": -29.2, "LDA": -42.8, "HSE06": -25.2, "methods_agree_on_the_sign": "yes"}}, "lowest_of_these": {"r²SCAN+rVV10": "tetragonal", "r²SCAN": "tetragonal", "PBEsol": "tetragonal", "LDA": "tetragonal", "HSE06": "tetragonal"}, "r²SCAN+rVV10_over_the_polar_phase_in_two_other_quasi_random_arrangements_searched_once_meV_per_formula_unit": [{"monoclinic": -13.0, "antipolar": -31.1, "tetragonal": -54.9}, {"monoclinic": -1.2, "antipolar": -19.6, "tetragonal": -44.6}], "changes": {"from": "ZrO2, stress-free", "the monoclinic (P2₁/c) phase's energy over the polar phase's, in meV per formula unit": {"r²SCAN+rVV10": 33.9, "r²SCAN": 41.1, "PBEsol": 38.9, "LDA": 34.1, "HSE06": 47.8, "methods_agree_on_the_sign": "yes"}, "the antipolar orthorhombic (Pbca) phase's energy over the polar phase's, in meV per formula unit": {"r²SCAN+rVV10": 5.1, "r²SCAN": 6.0, "PBEsol": 4.5, "LDA": 3.6, "HSE06": 6.9, "methods_agree_on_the_sign": "yes"}, "the tetragonal (P4₂/nmc) phase's energy over the polar phase's, in meV per formula unit": {"r²SCAN+rVV10": -52.5, "r²SCAN": -52.1, "PBEsol": -55.2, "LDA": -52.9, "HSE06": -56.9, "methods_agree_on_the_sign": "yes"}, "the polar phase's gap, in eV": {"r²SCAN+rVV10": -1.21, "r²SCAN": -1.16, "PBEsol": -1.11, "LDA": -1.19, "HSE06": -1.57, "methods_agree_on_the_sign": "yes"}, "the polar phase's last filled and first empty levels, in eV": {"HSE06": [0.73, -0.84]}}, "phases": {"polar orthorhombic (Pca2₁)": {"search": "PET-MAD relaxed 443 starts, of which 171 kept this phase, and r²SCAN+rVV10 refined 8.", "r²SCAN+rVV10": {"a_b_c_A": [5.319, 5.052, 5.146], "volume_per_cation_site_A3": 34.57, "by_element": {"Pb": {"coordination": 5.7, "bond_A": 2.427, "bader_charge_e": 1.36}, "Zr": {"coordination": 6.4, "bond_A": 2.134, "bader_charge_e": 2.67}, "O": {"coordination": 3.2, "bond_A": 2.14, "bader_charge_e": -1.34}}, "mean_anion_shifts_from_fluorite_A": {"tetragonal_along_a": 0.365, "polar_along_c": 0.276, "antipolar_along_c": 0.283}, "rms_shift_from_the_pure_phase_A": 0.18}, "r²SCAN": {"a_b_c_A": [5.338, 5.07, 5.164]}, "PBEsol": {"a_b_c_A": [5.304, 5.047, 5.138]}, "LDA": {"a_b_c_A": [5.256, 5.007, 5.094]}, "gap_eV": {"r²SCAN+rVV10": 3.19, "r²SCAN": 3.24, "PBEsol": 2.76, "LDA": 2.71, "HSE06": 3.95}, "lowest_sites_found": [{"what": "anion vacancy", "bonded_sites": ["Pb", "Zr", "Zr"], "nearest_dopant_A": 2.0, "nearest_vacancy_A": 2.9}, {"what": "anion vacancy", "bonded_sites": ["Pb", "Zr", "Zr"], "nearest_dopant_A": 2.0, "nearest_vacancy_A": 2.9}, {"what": "anion vacancy", "bonded_sites": ["Pb", "Zr", "Zr"], "nearest_dopant_A": 2.0, "nearest_vacancy_A": 7.0}]}, "monoclinic (P2₁/c)": {"search": "PET-MAD relaxed 323 starts, of which 228 kept this phase, and r²SCAN+rVV10 refined 8.", "r²SCAN+rVV10": {"a_b_c_A": [5.292, 5.08, 5.283], "angles_deg": [90.0, 90.0, 97.8], "volume_per_cation_site_A3": 35.18, "by_element": {"Pb": {"coordination": 5.2, "bond_A": 2.397, "bader_charge_e": 1.36}, "Zr": {"coordination": 6.4, "bond_A": 2.133, "bader_charge_e": 2.67}, "O": {"coordination": 3.3, "bond_A": 2.14, "bader_charge_e": -1.33}}}, "r²SCAN": {"a_b_c_A": [5.338, 5.117, 5.281], "angles_deg": [90.0, 90.0, 98.2]}, "PBEsol": {"a_b_c_A": [5.305, 5.091, 5.262], "angles_deg": [90.0, 90.0, 98.3]}, "LDA": {"a_b_c_A": [5.241, 5.037, 5.23], "angles_deg": [90.0, 90.0, 98.1]}, "gap_eV": {"r²SCAN+rVV10": 3.19, "r²SCAN": 3.23, "PBEsol": 2.78, "LDA": 2.75, "HSE06": 3.89}, "last_filled_and_first_empty_levels'_shifts_from_the_polar_phase_eV": {"HSE06": [0.11, 0.05]}, "lowest_sites_found": [{"what": "anion vacancy", "bonded_sites": ["Pb", "Zr", "Zr"], "nearest_dopant_A": 2.1, "nearest_vacancy_A": 2.8}, {"what": "anion vacancy", "bonded_sites": ["Pb", "Zr", "Zr"], "nearest_dopant_A": 2.1, "nearest_vacancy_A": 2.8}, {"what": "anion vacancy", "bonded_sites": ["Pb", "Zr", "Zr"], "nearest_dopant_A": 2.1, "nearest_vacancy_A": 7.5}]}, "antipolar orthorhombic (Pbca)": {"search": "PET-MAD relaxed 371 starts, of which 238 kept this phase, and r²SCAN+rVV10 refined 6.", "r²SCAN+rVV10": {"a_b_c_A": [5.3, 5.013, 5.154], "volume_per_cation_site_A3": 34.24, "by_element": {"Pb": {"coordination": 5.6, "bond_A": 2.427, "bader_charge_e": 1.36}, "Zr": {"coordination": 6.5, "bond_A": 2.138, "bader_charge_e": 2.67}, "O": {"coordination": 3.3, "bond_A": 2.144, "bader_charge_e": -1.34}}}, "r²SCAN": {"a_b_c_A": [5.312, 5.033, 5.171]}, "PBEsol": {"a_b_c_A": [5.288, 5.007, 5.144]}, "LDA": {"a_b_c_A": [5.247, 4.966, 5.099]}, "gap_eV": {"r²SCAN+rVV10": 3.19, "r²SCAN": 3.21, "PBEsol": 2.76, "LDA": 2.75, "HSE06": 3.92}, "last_filled_and_first_empty_levels'_shifts_from_the_polar_phase_eV": {"HSE06": [0.03, 0.01]}, "lowest_sites_found": [{"what": "anion vacancy", "bonded_sites": ["Pb", "Zr", "Zr"], "nearest_dopant_A": 2.0, "nearest_vacancy_A": 2.9}, {"what": "anion vacancy", "bonded_sites": ["Pb", "Zr", "Zr"], "nearest_dopant_A": 2.0, "nearest_vacancy_A": 2.9}, {"what": "anion vacancy", "bonded_sites": ["Pb", "Zr", "Zr"], "nearest_dopant_A": 2.0, "nearest_vacancy_A": 6.6}]}, "tetragonal (P4₂/nmc)": {"search": "PET-MAD relaxed 371 starts, of which 266 kept this phase, and r²SCAN+rVV10 refined 18.", "r²SCAN+rVV10": {"a_b_c_A": [5.135, 5.198, 5.133], "volume_per_cation_site_A3": 34.25, "by_element": {"Pb": {"coordination": 6.0, "bond_A": 2.441, "bader_charge_e": 1.4}, "Zr": {"coordination": 6.6, "bond_A": 2.15, "bader_charge_e": 2.69}, "O": {"coordination": 3.4, "bond_A": 2.158, "bader_charge_e": -1.35}}, "rms_shift_from_the_pure_phase_A": 0.36, "share_of_Hf_and_Zr_with_eight_bonds_of_those_that_vacancies_allow": 0.39}, "r²SCAN": {"a_b_c_A": [5.147, 5.219, 5.145]}, "PBEsol": {"a_b_c_A": [5.123, 5.181, 5.123]}, "LDA": {"a_b_c_A": [5.084, 5.127, 5.083]}, "gap_eV": {"r²SCAN+rVV10": 3.47, "r²SCAN": 3.53, "PBEsol": 3.09, "LDA": 3.03, "HSE06": 4.21}, "last_filled_and_first_empty_levels'_shifts_from_the_polar_phase_eV": {"HSE06": [0.23, 0.49]}, "lowest_sites_found": [{"what": "anion vacancy", "bonded_sites": ["Pb", "Pb", "Zr", "Zr"], "nearest_dopant_A": 2.1, "nearest_vacancy_A": 3.3}, {"what": "anion vacancy", "bonded_sites": ["Pb", "Zr", "Zr", "Zr"], "nearest_dopant_A": 2.1, "nearest_vacancy_A": 3.3}, {"what": "anion vacancy", "bonded_sites": ["Pb", "Zr", "Zr", "Zr"], "nearest_dopant_A": 2.1, "nearest_vacancy_A": 6.3}]}, "non-polar orthorhombic (Pbcn)": {"search": "PET-MAD relaxed 507 starts, of which 0 kept this phase, and r²SCAN+rVV10 refined 2.", "not_found": "In r²SCAN+rVV10 it relaxed to a structure nearer to the polar phase. It ended 0.19 Å rms from the pure polar phase, with 0 atoms over 0.7 Å from its sites, and 13% of the way to another variant of it. That end lies at +17.4 meV per formula unit from the polar phase."}}, "r²SCAN+rVV10_structure_of_the_polar_phase": {"cell_A": [[10.638, 0.0, 0.0], [0.0, 10.104, 0.0], [0.0, 0.0, 10.292]], "fractional_positions": {"Pb": "0.9953 0.9742 0.9973; 0.2501 0.4895 0.2450; 0.4997 0.4883 0.4994", "Zr": "0.0132 0.0102 0.4987; 0.9864 0.2445 0.2478; 0.9810 0.2468 0.7537; 0.0170 0.5194 0.0019; 0.0189 0.5101 0.4978; 0.9903 0.7413 0.2536; 0.9875 0.7369 0.7327; 0.2384 0.0187 0.2569; 0.2338 0.0048 0.7504; 0.2538 0.2356 0.9857; 0.2505 0.2406 0.5175; 0.2326 0.5156 0.7480; 0.2713 0.7462 0.0011; 0.2648 0.7492 0.4969; 0.5159 0.0079 0.0000; 0.5206 0.0143 0.5064; 0.5074 0.2327 0.2402; 0.4837 0.2432 0.7585; 0.5122 0.5124 0.9949; 0.4865 0.7495 0.2520; 0.4852 0.7414 0.7451; 0.7430 0.0099 0.2496; 0.7358 0.0144 0.7479; 0.7691 0.2505 0.0008; 0.7727 0.2457 0.5010; 0.7358 0.5120 0.2541; 0.7349 0.5137 0.7558; 0.7511 0.7394 0.0099; 0.7618 0.7412 0.4991", "O": "0.1513 0.1659 0.1406; 0.1128 0.1526 0.3830; 0.1287 0.1433 0.6319; 0.1138 0.1502 0.8759; 0.0502 0.4154 0.1750; 0.1972 0.4178 0.4584; 0.0670 0.4144 0.6833; 0.1841 0.4164 0.9355; 0.1293 0.6639 0.1177; 0.1144 0.6459 0.3761; 0.1316 0.6504 0.6205; 0.1132 0.6503 0.8685; 0.0737 0.9206 0.2083; 0.1891 0.9259 0.4395; 0.0665 0.9098 0.6813; 0.1968 0.9073 0.9202; 0.3903 0.1267 0.1218; 0.3667 0.1653 0.3709; 0.3849 0.1133 0.6218; 0.3638 0.1067 0.8722; 0.3183 0.3433 0.6893; 0.4275 0.3402 0.9452; 0.4000 0.6301 0.1133; 0.3614 0.6397 0.3669; 0.3736 0.6170 0.6273; 0.3660 0.6091 0.8721; 0.3251 0.8646 0.1653; 0.4270 0.8741 0.4124; 0.3250 0.8505 0.6715; 0.4434 0.8465 0.9191; 0.6412 0.1444 0.1246; 0.6182 0.1450 0.3760; 0.6353 0.1550 0.6271; 0.6103 0.1441 0.8794; 0.5456 0.4154 0.1888; 0.6939 0.4029 0.4201; 0.5684 0.4150 0.7188; 0.6876 0.4227 0.9446; 0.6349 0.6405 0.1274; 0.6215 0.6562 0.3729; 0.6361 0.6440 0.6289; 0.6140 0.6508 0.8774; 0.5782 0.9111 0.1713; 0.6877 0.9140 0.4291; 0.5719 0.9118 0.6738; 0.6991 0.9144 0.9291; 0.8858 0.1168 0.1246; 0.8677 0.1084 0.3750; 0.8859 0.1096 0.6246; 0.8531 0.1277 0.8656; 0.8102 0.3431 0.1821; 0.9411 0.3426 0.4299; 0.8169 0.3497 0.6753; 0.9280 0.3594 0.9227; 0.8816 0.6126 0.1241; 0.8666 0.6088 0.3737; 0.8841 0.6058 0.6217; 0.8672 0.6414 0.8767; 0.8267 0.8484 0.1726; 0.9346 0.8398 0.4354; 0.8213 0.8461 0.6835"}}, "notes_on_the_results": {"doubts": ["The cell that is listed as tetragonal is so only on average. It has distorted with the cell's own period, and only 39% of the Hf and Zr that could have eight bonds keep them. An undistorted tetragonal phase would lie higher."]}, "run_times": ["one phase's search with PET-MAD, and its r²SCAN+rVV10 relaxations in our DFT code, 20 runs (93 atoms): 917 to 8,265 s each on 8 vCPUs (AMD EPYC, Intel Xeon).", "tighter r²SCAN+rVV10 relaxations of the phases in our DFT code, 12 runs (93 atoms): 73 to 1,052 s each on 8 vCPUs (AMD EPYC, Intel Xeon).", "r²SCAN+rVV10 single points in our DFT code, with a search for lower electronic states and Bader charges (93 atoms): 980 s on 16 vCPUs (Intel Xeon).", "the phases, bands and saddle relaxed again in r²SCAN, in our DFT code, with steps from PET-MAD (93 atoms): 1,851 s on 8 vCPUs (Intel Xeon).", "tighter r²SCAN relaxations of the phases in our DFT code (93 atoms): 258 s on 8 vCPUs (Intel Xeon).", "r²SCAN single points in our DFT code, with a search for lower electronic states (93 atoms): 383 s on 16 vCPUs (Intel Xeon).", "the phases, bands and saddle relaxed again in PBEsol, in our DFT code, with steps from PET-MAD (93 atoms): 823 s on 8 vCPUs (Intel Xeon).", "tighter PBEsol relaxations of the phases in our DFT code (93 atoms): 445 s on 8 vCPUs (Intel Xeon).", "PBEsol single points in our DFT code, with a search for lower electronic states (93 atoms): 87 s on 16 vCPUs (Intel Xeon).", "the phases, bands and saddle relaxed again in LDA, in our DFT code, with steps from PET-MAD (93 atoms): 1,070 s on 8 vCPUs (Intel Xeon).", "tighter LDA relaxations of the phases in our DFT code (93 atoms): 374 s on 8 vCPUs (Intel Xeon).", "LDA single points in our DFT code, with a search for lower electronic states (93 atoms): 74 s on 16 vCPUs (Intel Xeon).", "HSE06 single points in our DFT code, with a search for lower electronic states (93 atoms): 1,450 s on 16 vCPUs (AMD EPYC).", "r²SCAN+rVV10 single points in our DFT code, with a search for lower electronic states, 2 runs (93 atoms): 121 to 303 s each on 16 vCPUs (Intel Xeon).", "HSE06 single points in our DFT code, with a search for lower electronic states (93 atoms): 12 s on one H100."]}